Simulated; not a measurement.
{"formula": "Y6MnSn2S14", "space_group": "P3", "property": "electric field gradients and quadrupole couplings", "method": {"name": "r²SCAN", "program": "dft", "known_error": "In our tests on 74 crystals, none a known magnet or with a U, 83 quadrupole couplings lay typically 10% from the measured ones, but small ones can be far off, and in four salts with nearly degenerate d orbitals Fe's Mössbauer splittings were mostly 1.6 to 3 times too large."}, "notes": ["The gradients are for atoms at rest. Vzz is the tensor's principal value of largest size. A coupling is the size of eQVzz/h, for the isotope's tabulated quadrupole moment Q (Stone, IAEA, INDC(NDS)-0833, 2021). A site's number counts its element's sites in the structure's order.", "Spin–orbit coupling is left out, which can move the gradients at and beside Sn. In our tests it moved some heavy elements' by next to nothing, and Bi's in Bi₂Se₃ by over half.", "The gradients are those of the magnetic state, whose order, uneven filling of the orbitals or slight distortion can give a site a gradient or an asymmetry that the structure's symmetry forbids. Where it makes a site's atoms differ, the largest is given. An NQR line leaves out the hyperfine field of that order, which would split it.", "The remaining notes are on the crystal's structure and ground state.", "r²SCAN can choose the wrong magnetic order, or give one to a crystal that really has none."], "caution": "Some of these results are doubtful; see the notes after them.", "values": {"sites": {"Y1": {"Vzz_1e21_V_per_m2": -5.37, "asymmetry": 0.13}, "Y2": {"Vzz_1e21_V_per_m2": -6.28, "asymmetry": 0.06}, "Mn": {"Vzz_1e21_V_per_m2": -0.25, "asymmetry": 0.0, "Vzz_axis": "along c", "isotope": "55Mn", "quadrupole_coupling_size_MHz": 2.0, "highest_NQR_line_MHz": 0.6}, "Sn1": {"Vzz_1e21_V_per_m2": -2.84, "asymmetry": 0.0}, "Sn2": {"Vzz_1e21_V_per_m2": -3.82, "asymmetry": 0.0}, "S1": {"Vzz_1e21_V_per_m2": 13.6, "asymmetry": 0.0, "isotope": "33S", "quadrupole_coupling_size_MHz": 22.8, "highest_NQR_line_MHz": 11.4}, "S2": {"Vzz_1e21_V_per_m2": 14.2, "asymmetry": 0.0, "isotope": "33S", "quadrupole_coupling_size_MHz": 23.8, "highest_NQR_line_MHz": 11.9}, "S3": {"Vzz_1e21_V_per_m2": -3.85, "asymmetry": 0.87, "isotope": "33S", "quadrupole_coupling_size_MHz": 6.46, "highest_NQR_line_MHz": 3.62}, "S4": {"Vzz_1e21_V_per_m2": 11.0, "asymmetry": 0.11, "isotope": "33S", "quadrupole_coupling_size_MHz": 18.4, "highest_NQR_line_MHz": 9.24}, "S5": {"Vzz_1e21_V_per_m2": -2.32, "asymmetry": 0.87, "isotope": "33S", "quadrupole_coupling_size_MHz": 3.9, "highest_NQR_line_MHz": 2.18}, "S6": {"Vzz_1e21_V_per_m2": 11.3, "asymmetry": 0.14, "isotope": "33S", "quadrupole_coupling_size_MHz": 19.0, "highest_NQR_line_MHz": 9.51}}}, "structure": {"cell": {"a": 9.696, "c": 6.235}, "sites": [["Y", "3d", 0.1541, 0.3581, 0], ["Y", "3d", 0.3632, 0.2098, 0.5124], ["Mn", "1a", 0, 0, 0.328], ["Sn", "1b", "1/3", "2/3", 0.4386], ["Sn", "1c", "2/3", "1/3", 0.9504], ["S", "1b", "1/3", "2/3", 0.8204], ["S", "1c", "2/3", "1/3", 0.3305], ["S", "3d", 0.1105, 0.2503, 0.5842], ["S", "3d", 0.0819, 0.5596, 0.2591], ["S", "3d", 0.2498, 0.1375, 0.1055], ["S", "3d", 0.5199, 0.0817, 0.7702]], "relaxed_in": "r²SCAN", "starting_structure": "a guess, made by putting other elements into a known structure and scaling its cell"}, "ground_state": {"method": "r²SCAN", "program": "dft", "energy_above_hull_meV_per_atom": 29, "magnetic_order": "antiferromagnetic"}, "notes_on_the_results": {"notes": ["By Löwdin's projections, Mn's d orbitals hold 5.37 electrons, and dxy + dx²−y² − (dxz + dyz)/2 − dz² is −0.01, with z along the axis of Vzz. These counts move charge from anions to cations, so they compare only between sites with like neighbours, and to about 0.03 electron. A positive imbalance makes Vzz more positive, but uneven p orbitals, which aren't counted, often outweigh it.", "Where the asymmetry is near 1, Vzz's sign and axis say little.", "The remaining notes are on the crystal's structure and ground state.", "The crystal's relaxation moved far from the starting structure.", "Without a U, the gap in r²SCAN of a compound with moments on an open d shell can be several times too narrow."]}, "run_times": {"this_property": ["r²SCAN single point with electric field gradients (46 atoms, 48 k-points, spin-polarised): 58 s on 16 vCPUs (AMD EPYC).", "r²SCAN single point (46 atoms, 48 k-points, spin-polarised): 79 s on 16 vCPUs (AMD EPYC).", "Together these used 37 vCPU-minutes."]}}